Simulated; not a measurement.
{"formula": "Ba2Cu3O4Cl2", "space_group": "I4/mmm", "property": "orbital make-up of the electronic states", "method": {"name": "r²SCAN+U (U = 3 eV on Cu), with Löwdin's projections of the states", "program": "our DFT code", "known_error": "In our tests on eleven compounds of Cr to Ni, VASP's U, which acts on other orbitals than our DFT code's, gave the d states 1 to 9 points more of the valence edge, in one made the lowest empty state another band's, and moved the d states' centre up by up to 0.4 eV and the anion's p down by up to 0.6 in the five where those were compared, while another choice of orbitals often changes a share by 10 to 60% of itself."}, "notes": ["Our DFT code projects the states on free atoms' orbitals, made orthogonal by Löwdin's method, and our own script averages over energy, so counts and shares are approximate.", "A shell's centre is the mean energy of the middle 80% of its filled states, over all its element's atoms, and its marks are the means around their 10% and 90% points. Its count includes its share of the bonds, so a formally empty shell has one too.", "What a shell has below the lowest energy that is counted, as in the 2s bands of N, O and F, is left out, so its count can be short.", "Energies are from the valence-band top, and states are counted down to −12 eV, or −17 for Ba 5p. A shell may have gaps between its marks, so its centre is a mean and needn't be a level. Weight in a distant band can pull a mark far out, and the centre too.", "The U lowers the filled states of the shell that it acts on and raises the empty ones, so these figures depend on its size.", "The shares of the highest filled and the lowest empty state are means over any states that are degenerate with them. Those within 0.3 eV can differ, since a flatter band nearby can outweigh that state.", "The rest of the states lies in shells that aren't named, such as most elements' outer s, or in no orbital, as between the atoms. Most metals' empty p shells aren't projected on, so their neighbours' counts and shares take in part of that weight.", "The empty d shell of Ba is projected on for the shares, and not for the counts.", "The d shell of Ba is wide enough to take in part of the neighbours' states, so its weight in the filled states can be too high.", "These states are calculated without spin–orbit coupling, which would split Ba 5p.", "The remaining notes are on the crystal's structure and ground state.", "In our tests on ten oxides and oxychlorides of divalent Cu, the gap in r²SCAN with a U missed measured ones by 0.4 eV on average, and was from 1.0 too narrow to 0.4 too wide.", "r²SCAN+U can choose the wrong magnetic order, or give one to a crystal that really has none."], "caution": "The crystal's structure or ground state is in some doubt; see the notes after the results.", "structure": {"cell": {"a": 5.514, "c": 14.014}, "sites": [["Ba", "4e", 0, 0, 0.3621], ["Cu", "2a", 0, 0, 0], ["Cu", "4c", 0, 0.5, 0], ["O", "8h", 0.2481, 0.2481, 0], ["Cl", "4d", 0, 0.5, 0.25]], "relaxed_in": "r²SCAN+U (U = 3 eV on Cu)", "starting_structure": "a measured one from the Crystallography Open Database"}, "values": {"filled_shells": {"Ba 5p": {"electrons_per_atom": 5.9, "centre_eV": -12.12, "lower_mark_eV": -12.3, "upper_mark_eV": -11.4}, "Cu 3d": {"electrons_per_atom": 9.2, "centre_eV": -4.29, "lower_mark_eV": -6.2, "upper_mark_eV": -2.2}, "O 2p": {"electrons_per_atom": 5.2, "centre_eV": -3.29, "lower_mark_eV": -6.2, "upper_mark_eV": -1.3}, "Cl 3p": {"electrons_per_atom": 5.7, "centre_eV": -3.41, "lower_mark_eV": -4.0, "upper_mark_eV": -2.9}}, "shares_within_0.3_eV_of_the_valence_band_top_percent": {"O 2p": 74, "Cu 3d": 21, "Ba 5d": 1, "the rest": 3}, "shares_within_0.3_eV_of_the_conduction_band_bottom_percent": {"Cu 3d": 68, "O 2p": 16, "Ba 5d": 1, "the rest": 15}, "shares_of_the_highest_filled_state_percent": {"O 2p": 77, "Cu 3d": 21, "Ba 5d": 1, "the rest": 2}, "shares_of_the_lowest_empty_state_percent": {"Cu 3d": 71, "O 2p": 12, "Ba 5d": 1, "the rest": 17}, "other_spins_edge_below_the_valence_band_top_eV": 0.84, "other_spins_edge_above_the_conduction_band_bottom_eV": 0.02, "top_and_bottom_have_opposite_spins": false}, "ground_state": {"method": "r²SCAN+U", "program": "our DFT code", "energy_above_hull_meV_per_atom": 0, "magnetic_order": "ferrimagnetic", "kind_of_order_is_decided_in_this_method": false}, "notes_on_the_results": {"notes": ["The highest energy at which Ba 5p holds most of the states is −11.83 eV, and the next band begins 4.25 eV above that.", "The remaining notes are on the crystal's structure and ground state.", "The magnetic order is undecided, since the lowest states are too close to rank with confidence.", "The electrons with a U may settle in several states, and this is the lowest that a search found in this cell."]}, "run_times": {"this_property": ["Our DFT code, r²SCAN+U single point with density of states, 2 runs (11 atoms, 6×6×6 k-mesh, 11×11×11 k-mesh for the density of states, spin-polarised): 50 to 56 s each on 16 vCPUs (AMD EPYC).", "Of these, the runs added for the analysis of the shells (methods run: r²SCAN+U) used 15 vCPU-minutes.", "Of these, the runs added for the analysis of the band edges (methods run: r²SCAN+U) used 13 vCPU-minutes.", "A calculation may also rest on runs that weren't added for it."]}}